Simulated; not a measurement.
{"property": "core-level binding energies and their shifts (XPS)", "surface": "bare AlN(10-10)", "species": "C4F6 (hexafluorobutadiene), adsorbed whole. 1 of its C is bonded to 1 N of the surface; 1 of its C is bonded to 1 Al of the surface; 1 of its F is bonded to 1 Al of the surface.", "structure_from": "r²SCAN+rVV10 in our DFT code relaxed it, after a search with a learned potential. It's the lowest structure found in which the adsorbate stays whole, but the search also met a lower product of a reaction. In that functional it lies at -3.01 eV from the clean slab and the free adsorbate.", "series": ["Core levels after adsorption of the fluorocarbons on bare AlN(10-10), changing the carbon frame", "Core levels after adsorption of C4F6 on the bare nonpolar faces of hexagonal semiconductors, changing the compound"], "slab": "The slab was cut from the bulk crystal, with 4 bilayers and a bare, relaxed back. The lowest 2 are held. Here its cell has 48 Al, 48 N, 6 F and 4 C in all, on 0.93 nm², which makes 1.08 of the added species per nm².", "definition": "A binding energy is the energy that takes one electron out of that atom's core shell, with the other electrons relaxed and the nuclei held, as in the main line of an X-ray photoelectron spectrum (XPS). It counts from the clean face's vacuum level, with the substrate's own lines held where they are on the clean face, as spectra are aligned in practice. A measured spectrum counts from the sample's Fermi level, and so lies several eV lower, so it's the distances between the lines here, the substrate's included, that compare with one. A shift is this line less the other, so that a positive one is a higher binding energy. Its initial-state part is the change in the depth of the shell's Kohn–Sham level without a hole, and its final-state part is the rest, which is negative where the hole is better screened. Satellites, multiplets and vibrations are left out.", "method": "Plane-wave PAW DFT in VASP 6.6.1, in r²SCAN, HSE06 and PBEsol, all on that one structure, with a cutoff of 450 eV, real-space projectors, Gaussian smearing of 0.05 eV, the Γ point, and the Coulomb kernel cut off across the vacuum. The PAW files are Al_GW, N_GW, F and C. Each energy is the difference of two self-consistent total energies, with and without the hole (ΔSCF). The hole is spherical and has no spin, and the rest of the core is frozen. The runs have no spin. The electron leaves the slab. Our own classical correction turns the thin slab, with a hole in every cell, into a thick solid with one hole. It treats the hole as a charge in a layered dielectric (after Komsa and Pasquarello, Phys. Rev. Lett. 110, 095505, 2013), whose permittivity is the slab's own answer to a field in r²SCAN. With a hole the bands' fillings are held, with few or no empty bands, so VASP's warnings of too few bands and of their order are expected. The energy is minimised until a step gains under 3 meV, or for at most 16 steps (twice, if those still gain over 30), in PBEsol from the ground state's orbitals, and then in each other functional from the last one's. That aims at the state which grows out of the ground state, though where the hole pulls an empty level down, electrons can drift into it. Charges are Bader's, from critic2, and count the hole's own. They're only a rough guide to a shift, since a hole makes its atom's basin swell, and the border between two atoms of one element moves easily. So a species' gain of Bader electrons overstates what the hole draws from the slab, most of all where its atom is bonded to the surface. A bond here is a distance within about 0.4 Å of the sum of two covalent radii.", "scale": "The calculation gives only differences, so each functional is made to match one measured line of each element, which no shift depends on: F 1s at 694.31 eV in HF gas (as given by Beach, 1985); C 1s at 290.84 eV in CH4 gas (as given by Wang and Chong, 2025); Al 2p3/2 at 72.7 eV from the Fermi level in aluminium (as given by Preobrajenski et al., 2021), with HSE06 made to match r²SCAN on AlCl3 gas instead; N 1s at 405.52 eV in NH3 gas (as given by Jana and Herbert, 2023). ", "known_errors": "Our lab check was on OH, water and small molecules on oxides, half of them on TiO₂. r²SCAN missed 14 measured shifts between two lines of one element in one sample by 0.30 eV on average, or 11% of their mean size (HSE06 by 0.31 eV and PBEsol by 0.29 eV), and by 1.1 at most, and had the right sign in 14 of the 14 of 0.2 eV or more. It missed 4 distances between lines of unlike elements by 0.34 eV on average, or 0.16% (HSE06 by 0.26 eV and PBEsol by 0.53 eV), and by 0.5 at most. That met our own marks. It had no case like this one, with such a species on this sort of substrate, so these values' errors may be larger. The scale of Al is set in a metallic crystal, and carries over to other materials less well. On such scales r²SCAN's binding energies of gases were off from measurements by -0.1 to +0.1 eV for Sn, -1.2 to -0.3 eV for Ti, -1.1 to -0.3 eV for Cr, +0.3 to +0.4 eV for Fe and +0.2 to +0.9 eV for Co (at most 0.3%), and no other element was tested. A distance between such a line and another element's has that error too, and shifts between like compounds should be surer. On the molecules by which we chose the PAW files, r²SCAN's shifts differed on average from those of all-electron PySCF, whose whole core relaxes, by 0.03 eV for F (3%; 8 molecules; 0.01 eV in the final-state part alone), 0.05 eV for C (1%; 10 molecules; 0.03 eV in the final-state part alone), 0.15 eV for Al (6%; 6 molecules; 0.09 eV in the final-state part alone) and 0.04 eV for N (1%; 8 molecules; 0.02 eV in the final-state part alone). In tests on a few insulators and semiconductors, a line moved by 0.03 eV on average and 0.16 at most with the holes twice as far apart, at the same coverage (21 holes, in PBEsol); by 0.03 eV on average and 0.10 at most with a thicker slab (9 holes, in PBEsol); by 0.01 eV on average and 0.08 at most with a finer k-mesh (15 holes, in PBEsol); by 0.03 eV on average and 0.13 at most with a cutoff of 600 eV and exact projectors (9 holes, in r²SCAN). Between our thin slabs of one compound, the distance of the substrate's own lines from each other varies by up to about 0.4 eV (0.7 in SrTiO₃). No shift of a surface species from a free molecule was checked against measurements, and such a one also has the error of the face's vacuum level. The lines are for this coverage, and include the field of the species in the other cells. In three PBEsol tests outside metals, a quarter of the coverage moved a line by 0.14 to 0.37 eV, or 14 to 27% of the species' change to the vacuum level. A line also depends on its structure: bonds 0.02 Å shorter moved one molecule's Hf 4f by 0.22 eV.", "substrate": {"about": "Its own lines are of a hole on one atom near the clean slab's middle, which is only 4 Å under its outermost atoms, moved by their initial-state shifts to the mean of that element's atoms there.", "binding_energy_eV": {"Al 2p3/2": {"r²SCAN": 77.53, "HSE06": 77.4, "PBEsol": 77.48}, "N 1s": {"r²SCAN": 401.11, "HSE06": 401.12, "PBEsol": 401.35}}, "electronic_permittivity_in_the_slab's_middle_in_r²SCAN": 4.3, "change_of_the_vacuum_level_from_the_clean_face's_in_r²SCAN_eV": 0.45}, "lines": [{"line": "F 1s", "atom": "F1", "which_is": "F in C4F6, bonded to C, and to Al of the surface", "atoms_like_it_with_itself": 1, "bond_lengths_ang": {"C": [1.45], "surface Al": [1.95]}, "height_over_the_clean_face's_outermost_heavy_atom_ang": 1.7, "binding_energy_eV": {"r²SCAN": 692.94, "HSE06": 692.92, "PBEsol": 692.86}, "shifts": [{"from": "free C4F6's F bonded to C (the one at 693.71 eV in r²SCAN, 1.35 Å from its heavy neighbour)", "eV": {"r²SCAN": -0.77, "HSE06": -0.84, "PBEsol": -0.84}, "initial-state_part_in_r²SCAN_eV": 1.09, "final-state_part_in_r²SCAN_eV": -1.86}], "in_r²SCAN": {"bader_charge_without_and_with_the_hole_e": [-0.72, -0.03], "species'_gain_of_bader_electrons_with_the_hole": 0.19, "correction_for_the_hole's_images_already_included_eV": 3.67}}, {"line": "C 1s", "atom": "C2", "which_is": "C in C4F6, bonded to 2 F and C, and to N of the surface", "atoms_like_it_with_itself": 1, "bond_lengths_ang": {"F": [1.36, 1.41], "C": [1.57], "surface N": [1.42]}, "height_over_the_clean_face's_outermost_heavy_atom_ang": 1.5, "binding_energy_eV": {"r²SCAN": 294.89, "HSE06": 295.1, "PBEsol": 294.79}, "shifts": [{"from": "free C4F6's C bonded to 2 F and C", "eV": {"r²SCAN": -1.21, "HSE06": -1.17, "PBEsol": -1.17}, "initial-state_part_in_r²SCAN_eV": 0.0, "final-state_part_in_r²SCAN_eV": -1.21}], "in_r²SCAN": {"bader_charge_without_and_with_the_hole_e": [1.49, 0.49], "species'_gain_of_bader_electrons_with_the_hole": 0.74, "correction_for_the_hole's_images_already_included_eV": 3.63}}, {"line": "C 1s", "atom": "C3", "which_is": "C in C4F6, bonded to F and 2 C, and to Al of the surface", "atoms_like_it_with_itself": 1, "bond_lengths_ang": {"F": [1.41], "C": [1.46, 1.57], "surface Al": [2.07]}, "height_over_the_clean_face's_outermost_heavy_atom_ang": 2.0, "binding_energy_eV": {"r²SCAN": 291.39, "HSE06": 291.51, "PBEsol": 291.45}, "shifts": [{"from": "free C4F6's C bonded to 2 C and F", "eV": {"r²SCAN": -2.78, "HSE06": -2.82, "PBEsol": -2.65}, "initial-state_part_in_r²SCAN_eV": -1.15, "final-state_part_in_r²SCAN_eV": -1.63}], "in_r²SCAN": {"bader_charge_without_and_with_the_hole_e": [0.16, -0.55], "species'_gain_of_bader_electrons_with_the_hole": 0.29, "correction_for_the_hole's_images_already_included_eV": 3.74}}, {"line": "F 1s", "atom": "F4", "which_is": "F in C4F6, bonded to C", "atoms_like_it_with_itself": 3, "bond_lengths_ang": {"C": [1.36]}, "height_over_the_clean_face's_outermost_heavy_atom_ang": 2.0, "binding_energy_eV": {"r²SCAN": 691.58, "HSE06": 691.53, "PBEsol": 691.58}, "shifts": [{"from": "free C4F6's F bonded to C (the mean of 3 such atoms, at 694.42 eV in r²SCAN, which lie from 693.71 to 694.79)", "eV": {"HSE06": -2.95, "PBEsol": -2.82}, "initial-state_part_in_r²SCAN_eV": -1.37, "final-state_part_in_r²SCAN_eV": -1.48}], "in_r²SCAN": {"bader_charge_without_and_with_the_hole_e": [-0.68, 0.04], "species'_gain_of_bader_electrons_with_the_hole": 0.29, "range_of_the_like_atoms'_initial-state_shifts_from_this_one_eV": [-0.75, 0.0], "correction_for_the_hole's_images_already_included_eV": 3.67}}, {"line": "F 1s", "atom": "F5", "which_is": "F in C4F6, bonded to C", "atoms_like_it_with_itself": 2, "bond_lengths_ang": {"C": [1.3]}, "height_over_the_clean_face's_outermost_heavy_atom_ang": 4.2, "binding_energy_eV": {"r²SCAN": 693.55, "HSE06": 693.55, "PBEsol": 693.5}, "shifts": [{"from": "free C4F6's F bonded to C (the mean of 2 such atoms, at 694.78 eV in r²SCAN)", "eV": {"r²SCAN": -1.22, "HSE06": -1.28, "PBEsol": -1.26}, "initial-state_part_in_r²SCAN_eV": -0.2, "final-state_part_in_r²SCAN_eV": -1.02}], "in_r²SCAN": {"bader_charge_without_and_with_the_hole_e": [-0.65, 0.08], "species'_gain_of_bader_electrons_with_the_hole": 0.21, "correction_for_the_hole's_images_already_included_eV": 4.1}}, {"line": "C 1s", "atom": "C6", "which_is": "C in C4F6, bonded to 2 C and F", "atoms_like_it_with_itself": 1, "bond_lengths_ang": {"C": [1.33, 1.46], "F": [1.45]}, "height_over_the_clean_face's_outermost_heavy_atom_ang": 2.4, "doubt": "Its energy was slow to settle, probably as electrons drifted into a level that the hole pulls down. So every functional's value may include some or all of that transfer, and a measured line may be split, or lie higher. ", "binding_energy_eV": {"r²SCAN": 292.23, "HSE06": 292.48, "PBEsol": 292.17}, "shifts": [{"from": "free C4F6's C bonded to 2 C and F", "eV": {"r²SCAN": -1.93, "HSE06": -1.85, "PBEsol": -1.93}, "initial-state_part_in_r²SCAN_eV": -0.34, "final-state_part_in_r²SCAN_eV": -1.59}], "in_r²SCAN": {"bader_charge_without_and_with_the_hole_e": [0.38, -0.66], "species'_gain_of_bader_electrons_with_the_hole": 0.3, "correction_for_the_hole's_images_already_included_eV": 3.83}}, {"line": "C 1s", "atom": "C7", "which_is": "C in C4F6, bonded to 2 F and C", "atoms_like_it_with_itself": 1, "bond_lengths_ang": {"F": [1.3, 1.31], "C": [1.33]}, "height_over_the_clean_face's_outermost_heavy_atom_ang": 3.4, "doubt": "Its energy was slow to settle, probably as electrons drifted into a level that the hole pulls down. So every functional's value may include some or all of that transfer, and a measured line may be split, or lie higher. ", "binding_energy_eV": {"r²SCAN": 294.71, "HSE06": 294.9, "PBEsol": 294.56}, "shifts": [{"from": "free C4F6's C bonded to 2 F and C", "eV": {"r²SCAN": -1.39, "HSE06": -1.36, "PBEsol": -1.41}, "initial-state_part_in_r²SCAN_eV": -0.06, "final-state_part_in_r²SCAN_eV": -1.33}], "in_r²SCAN": {"bader_charge_without_and_with_the_hole_e": [1.37, 0.3], "species'_gain_of_bader_electrons_with_the_hole": 0.31, "correction_for_the_hole's_images_already_included_eV": 3.83}}, {"line": "Al 2p3/2", "atom": "Al8", "which_is": "surface Al bonded to 3 N, and to C of the species", "atoms_like_it_with_itself": 1, "bond_lengths_ang": {"N": [1.84, 1.86, 1.97], "species C": [2.07]}, "height_over_the_clean_face's_outermost_heavy_atom_ang": 0.0, "binding_energy_eV": {"r²SCAN": 78.28, "HSE06": 78.2, "PBEsol": 78.17}, "shifts": [{"from": "the substrate's own line", "eV": {"r²SCAN": 0.75, "HSE06": 0.8, "PBEsol": 0.69}, "initial-state_part_in_r²SCAN_eV": 0.7, "final-state_part_in_r²SCAN_eV": 0.05}], "in_r²SCAN": {"bader_charge_without_and_with_the_hole_e": [2.37, 2.52], "correction_for_the_hole's_images_already_included_eV": 3.44}}, {"line": "N 1s", "atom": "N9", "which_is": "surface N bonded to 3 Al, and to C of the species", "atoms_like_it_with_itself": 1, "bond_lengths_ang": {"Al": [1.91, 1.92, 1.97], "species C": [1.42]}, "height_over_the_clean_face's_outermost_heavy_atom_ang": 0.0, "binding_energy_eV": {"r²SCAN": 402.51, "HSE06": 402.54, "PBEsol": 402.68}, "shifts": [{"from": "the substrate's own line", "eV": {"r²SCAN": 1.41, "HSE06": 1.42, "PBEsol": 1.33}, "initial-state_part_in_r²SCAN_eV": 0.85, "final-state_part_in_r²SCAN_eV": 0.56}], "in_r²SCAN": {"bader_charge_without_and_with_the_hole_e": [-1.9, -1.53], "correction_for_the_hole's_images_already_included_eV": 3.45}}, {"line": "Al 2p3/2", "atom": "Al10", "which_is": "surface Al bonded to 3 N, and to F of the species", "atoms_like_it_with_itself": 1, "bond_lengths_ang": {"N": [1.78, 1.85, 1.86], "species F": [1.95]}, "height_over_the_clean_face's_outermost_heavy_atom_ang": -0.1, "binding_energy_eV": {"r²SCAN": 78.3, "HSE06": 78.21, "PBEsol": 78.2}, "shifts": [{"from": "the substrate's own line", "eV": {"r²SCAN": 0.76, "HSE06": 0.81, "PBEsol": 0.72}, "initial-state_part_in_r²SCAN_eV": 0.51, "final-state_part_in_r²SCAN_eV": 0.25}], "in_r²SCAN": {"bader_charge_without_and_with_the_hole_e": [2.41, 2.71], "correction_for_the_hole's_images_already_included_eV": 3.36}}], "agreement_of_the_functionals": {"shifts_whose_sign_they_agree_on": 10, "shifts_whose_sign_they_disagree_on": 0, "their_mean_span": "0.09 eV, or 6% of the shifts' mean size"}, "clean_face's_top_atoms'_binding_energies_in_r²SCAN_eV": ["N bonded to 3 Al, 0.0 Å deep: 400.17", "Al bonded to 3 N, 0.2 Å deep: 78.31", "Al bonded to 4 N, 0.8 Å deep: 77.14", "N bonded to 4 Al, 0.8 Å deep: 401.69"], "structure": {"about": "In Å, with z along the outward normal. The atoms with lines are numbered, and the rest of the species and the slab's nearest atoms follow.", "cell_ang": [[10.556, 0.0, 0.0], [-4.685, 8.773, 0.0], [0.0, 0.0, 24.0]], "atoms": ["F1 0.00 0.00 0.00", "C2 -3.49 0.86 -0.28", "C3 -2.47 -0.21 0.23", "F4 -4.71 0.60 0.26", "F5 -1.88 1.62 2.51", "C6 -1.21 0.37 0.69", "C7 -0.95 1.17 1.71", "Al8 -2.52 -0.91 -1.71", "N9 -3.49 0.79 -1.70", "Al10 0.09 0.66 -1.83", "F 0.24 1.59 2.06", "F -3.05 -0.97 1.27", "F -3.24 2.18 0.14", "N -0.75 2.24 -1.76", "N -0.93 -0.66 -2.62", "N -3.66 -2.12 -2.55", "N 1.79 0.78 -2.56", "Al -5.18 0.57 -2.55", "Al -2.34 2.08 -2.56", "N -6.22 -0.69 -1.77", "Al 0.35 3.48 -2.50", "Al -10.59 -2.33 -2.53", "N -11.71 -3.56 -1.75", "Al -1.23 -0.13 -4.40", "Al 1.50 1.33 -4.39", "Al -13.35 -3.81 -2.50", "N -11.88 -6.51 -2.56", "N -9.16 -5.07 -2.59", "N -4.84 0.09 -4.36", "N -2.14 1.54 -4.38", "Al -7.87 -0.89 -2.51", "Al -10.88 -5.10 -1.92", "Al -3.95 -1.58 -4.39", "Al 2.81 2.17 -1.92", "Al -5.39 -2.23 -1.93", "N -8.95 -2.15 -1.76", "N 0.62 3.00 -4.38"]}, "run_times": ["the ground state of a slab in VASP, in PBEsol and then r²SCAN and then HSE06, with its answer to a field (106 atoms): 572 s on 16 vCPUs (AMD EPYC).", "a core hole of a slab in VASP, in PBEsol and then r²SCAN and then HSE06, 10 runs (106 atoms): 302 to 790 s each on 16 vCPUs (AMD EPYC, Intel Xeon)."]}